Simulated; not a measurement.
{"formula": "LaPtZn2Si", "space_group": "Imm2", "property": "orbital make-up of the electronic states", "method": {"name": "r²SCAN, with Löwdin's projections of the states", "program": "our DFT code", "known_error": "In our tests on 61 crystals, our DFT code and VASP agreed within 0.05 eV on a centre and 1 point on a share nine times in ten, but another choice of orbitals often changes a share by 10 to 60% of itself, and typically moves a centre by 0.1 eV, or by 0.3 for an early metal's d and 0.7 for a metal's p."}, "notes": ["Our DFT code projects the states on free atoms' orbitals, made orthogonal by Löwdin's method, and our own script averages over energy, so counts and shares are approximate.", "A shell's centre is the mean energy of the middle 80% of its filled states, over all its element's atoms, and its marks are the means around their 10% and 90% points. Its count includes its share of the bonds, so a formally empty shell has one too.", "In our tests against measurement (in arXiv:1505.05245 and arXiv:2007.11150), r²SCAN put the d states of Zn and Cd 1.6 to 3.2 eV too high.", "Energies are from the Fermi level, and states are counted down to −12 eV, or −17 for La 5d, Zn 3d and Si 3p. A shell may have gaps between its marks, so its centre is a mean and needn't be a level. Weight in a distant band can pull a mark far out, and the centre too.", "Densities of states are of both spins, and are converged to about 5%, except beside narrow peaks and in dips. Those at the Fermi level are averaged over about 0.1 eV, so beside a steep edge they take in its tail.", "The rest of the states lies in shells that aren't named, such as most elements' outer s, or in no orbital, as between the atoms. Most metals' empty p shells aren't projected on, so their neighbours' counts and shares take in part of that weight.", "The d shell of La is wide enough to take in part of the neighbours' states, so its weight in the filled states and at the Fermi level can be too high.", "The f shell of La is empty in the free atom, so its count is mixed in from other states, and its weight in the filled states and at the Fermi level depends much on the projection.", "These states are calculated without spin–orbit coupling, which would split Pt 5d."], "structure": {"cell": {"a": 4.284, "b": 4.282, "c": 10.229}, "sites": [["La", "2a", 0, 0, 0], ["Pt", "2b", 0, 0.5, 0.2381], ["Zn", "2a", 0, 0, 0.3823], ["Zn", "2b", 0, 0.5, 0.7497], ["Si", "2a", 0, 0, 0.6238]], "relaxed_in": "r²SCAN", "starting_structure": "a calculated one from the Alexandria database"}, "values": {"filled_shells": {"La 5d": {"electrons_per_atom": 2.5, "centre_eV": -2.37, "lower_mark_eV": -7.1, "upper_mark_eV": -0.2}, "La 4f": {"electrons_per_atom": 0.2, "centre_eV": -1.93, "lower_mark_eV": -5.4, "upper_mark_eV": -0.2}, "Pt 5d": {"electrons_per_atom": 9.1, "centre_eV": -3.42, "lower_mark_eV": -5.2, "upper_mark_eV": -1.5}, "Zn 3d": {"electrons_per_atom": 9.9, "centre_eV": -7.42, "lower_mark_eV": -7.8, "upper_mark_eV": -6.9}, "Si 3p": {"electrons_per_atom": 3.4, "centre_eV": -3.15, "lower_mark_eV": -6.5, "upper_mark_eV": -0.5}}, "states_at_the_fermi_level_per_eV_per_atom": 0.47, "mean_states_per_eV_per_atom_in_ranges_from_the_fermi_level": {"−1.5 to 0 eV": 0.6, "−0.3 to 0 eV": 0.62, "0 to 0.3 eV": 0.38, "0 to 1.5 eV": 0.35}, "shares_at_the_fermi_level_percent": {"La 5d": 40, "Si 3p": 16, "Pt 5d": 12, "La 4f": 4, "Zn 3d": 1, "the rest": 26}, "states_at_the_fermi_level_per_eV_per_atom_of_its_element": {"La 5d": 0.95, "La 4f": 0.085, "Pt 5d": 0.29, "Zn 3d": 0.015, "Si 3p": 0.38}}, "ground_state": {"method": "r²SCAN", "program": "our DFT code", "energy_above_hull_meV_per_atom": 73, "magnetic_order": "none"}, "notes_on_the_results": {"notes": ["Within 1.5 eV of the Fermi level the density of states, per eV and atom and averaged over about 0.1 eV, is highest (0.86) at −1.35 eV. It stays above half of that from −1.58 to +0.08 eV, which reaches beyond those 1.5 eV. Within 1.5 eV of the Fermi level it is lowest (0.27) at +1.25 eV."]}, "run_times": {"this_property": ["Our DFT code, r²SCAN single point with density of states (5 atoms, 9×9×9 k-mesh, 17×17×17 k-mesh for the density of states): 27 s on 16 vCPUs (AMD EPYC)."]}}